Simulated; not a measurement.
{"formula": "InGeAsS", "space_group": "P3m1", "property": "large polarons", "method": {"name": "r²SCAN+rVV10, by Fröhlich's model and Feynman's solution of it, from the band masses, the Born charges and the vibrations at Γ, with the response to a field in r²SCAN", "program": "dft", "known_error": "In our tests on six simple semiconductors and halides, the electrons' coupling lay within 20% of the value that follows from measurements in five (listed by Devreese, arXiv:cond-mat/0004497) and was half of it in CuCl (whose measured phonon we took from memory), and holes, edges of d or f bands and compounds of Pb, Bi or Po weren't tested."}, "notes": ["Spin–orbit coupling is left out. Where an edge is made of the levels of In or As, other than s levels, it can change that carrier's mass severalfold, and the other values change with the mass.", "Masses are in electron masses, at the polar phonons' energy from each band edge, and α is the Fröhlich coupling. The model leaves out short-range forces, which can trap a carrier whatever its α.", "Here k is in the reciprocal vectors of the cell that is given."], "caution": "Some of these results are doubtful; see the notes after them.", "values": {"electron_frohlich_coupling": 0.127, "electron_polaron_binding_meV": 4.4, "electron_polaron_mass_m_e": 0.15, "hole_frohlich_coupling": 0.241, "hole_polaron_binding_meV": 8.2, "hole_polaron_mass_m_e": 0.35, "mean_longitudinal_polar_phonon_meV": 34}, "structure": {"cell": {"a": 3.823, "c": 7.975}, "sites": [["In", "1a", 0, 0, 0], ["Ge", "1a", 0, 0, 0.329], ["As", "1b", "1/3", "2/3", 0.468], ["S", "1c", "2/3", "1/3", 0.8502]], "relaxed_in": "r²SCAN+rVV10", "starting_structure": "a calculated one from the Alexandria database"}, "ground_state": {"method": "r²SCAN+rVV10", "program": "dft", "energy_above_hull_meV_per_atom": 56, "magnetic_order": "none"}, "notes_on_the_results": {"notes": ["ε∞ is 9.13 and ε₀ is 10.8, and 1/ε∞ − 1/ε₀, as a mean over directions, is 0.0167. The longitudinal polar modes that screen most lie at about 36 meV.", "Electrons, at A: the conductivity mass is 0.14, and α uses ⟨√m⟩² = 0.14. Summed over the polar modes, α is 0.13, and with a mean phonon of 34 meV the length √(ħ/2mω) is 27.8 Å. The polaron is bound by 4.4 meV, and its mass is 0.15. Another valley at a point near k = (0.35, 0, 0.15), 0.07 eV further from the gap, is left out.", "Holes, at a point near k = (0.04, 0.04, 0.5): the conductivity mass is 0.33, and α uses ⟨√m⟩² = 0.47. Summed over the polar modes, α is 0.24, and with a mean phonon of 34 meV the length √(ħ/2mω) is 15.4 Å. The polaron is bound by 8.2 meV, and its mass is 0.35. With the band's anisotropy, the coupling is taken to add to the polaron's mass as α = 0.34 would in a round band. By direction and band, the masses run from about 0.13 to 2.4 or more, so one mass stands for them only roughly.", "With so narrow a calculated gap, ε∞ and a light band's mass can be far off, and the polarons' values with them.", "The remaining notes are on the crystal's structure and ground state.", "At its size, the gap in r²SCAN+rVV10 is typically 20 to 40% too narrow, by our tests, and can be under half the real one."]}, "run_times": {"this_property": ["r²SCAN+rVV10 finite-difference Γ-point phonons with their ground state (4 atoms, 243 k-points): 17 s on 16 vCPUs (Intel Xeon).", "r²SCAN DFPT permittivity and Born charges with their ground state (4 atoms, 243 k-points, 486-point k-mesh for the density and further k-points of its own for the field's response): 93 s on 4 vCPUs (AMD EPYC).", "r²SCAN+rVV10 single point with band energies, 6 runs (4 atoms, 243 k-points): from 9 s (bands at 1 k-point) to 19 s (bands at 197 k-points) on 4 vCPUs (Intel Xeon), summing to 73 s.", "Together these used 16 vCPU-minutes."]}}